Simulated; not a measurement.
{"formula": "CsTmZnTe3", "space_group": "Cmcm", "property": "point defect", "of": {"defect": "N on Te's site", "site": ["Te", "8f", 0, 0.3784, 0.5547]}, "method": {"name": "DD-RSH-CAM supercell at one k-point, with the atoms held where r²SCAN+rVV10 left them after a search in PBEsol, and corrected for its size", "program": "VASP 6.6.1, with our DFT code for the band gap and the permittivities, and pydefect 0.10.1 for the correction", "known_error": "Four deep acceptors' levels were 0.4 to 1.2 eV deeper than measured."}, "notes": ["Charges from +1 to −1 were calculated, in a supercell of 48 atoms whose images lie 10.6 Å apart. There, at one mean-value k-point, away from Γ, VASP relaxed eleven defect structures with PBEsol, and then, with r²SCAN+rVV10, the best at each charge that the defect held. A relaxation stops, often at its first step in the second functional, once it is predicted to gain under 4 meV more in the first or 8 meV in the second, and that gain is counted. One that runs out of steps may have up to 50 meV left. The size correction (after Kumagai and Oba) uses a static permittivity of 7.1 to 13.5 by axis. Of two sites it is on the one that is lowest at a charge of −1, by 0.04 eV in PBEsol. Its other charges were started only there, and on another site its levels may differ.", "VASP then ran DD-RSH-CAM on four of the defect's structures and on the perfect cell, with the atoms held. Those are the states that were stable in r²SCAN or might become so, and the hybrid hasn't tested any other charge. The valence-band top is the perfect cell's highest level, moved by r²SCAN's step from its k-point to the true top, and the gap of 2.5 eV is DD-RSH-CAM's by our DFT code. These values leave out spin–orbit coupling, which narrows the ground state's gap by 0.24 eV. The 4f electrons of Tm are held in the core, so any band edge, level or trapping that they would bring is left out. DD-RSH-CAM's share of exact exchange falls from 100% at short range to 16% at long range, which is the inverse of the crystal's electronic permittivity, and is half way between at 0.4 Å.", "The remaining notes are on the crystal's structure and ground state.", "Tm is calculated as trivalent, with its 4f electrons held in the core, so their moment and levels are left out. Its PAW file is pslibrary's, regenerated with an added f projector that was set by agreement with VASP.", "Tm's empty 4f level may really lie below the conduction band, and narrow the gap.", "The gap in r²SCAN+rVV10 is typically 20 to 30% too narrow, by our tests.", "With spin–orbit coupling a gap in r²SCAN+rVV10 is usually too narrow, so it needn't be nearer the real one than the gap without.", "The ground state's values with spin–orbit coupling are our DFT code's without it, plus the changes that VASP finds in r²SCAN, since our DFT code can't add it with our PAW files that hold 4f electrons in the core."], "caution": "Some of these results are doubtful; see the notes after them.", "values": {"host_band_gap_eV": 2.46, "stable_charges": [1, -1], "transition_levels": [{"charges": "+1/-1", "above_valence_band_eV": 0.51, "below_conduction_band_eV": 1.96}]}, "structure": {"cell": {"a": 4.346, "b": 16.742, "c": 11.509}, "sites": [["Cs", "4c", 0, 0.2549, 0.25], ["Tm", "4a", 0, 0, 0], ["Zn", "4c", 0, 0.5401, 0.25], ["Te", "4c", 0, 0.9419, 0.25], ["Te", "8f", 0, 0.3784, 0.5547]], "relaxed_in": "r²SCAN+rVV10", "starting_structure": "a measured one from the Crystallography Open Database"}, "ground_state": {"method": "r²SCAN+rVV10", "program": "our DFT code", "energy_above_hull_meV_per_atom": 0, "magnetic_order_without_4f_moments": "none"}, "notes_on_the_results": {"notes": ["As the Fermi level rises through the gap, the defect's charge goes from +1 to −1. (+1/−1) lies 0.51 eV above the valence-band top and 1.96 eV below the conduction-band bottom. It takes more than one electron at once (negative U), and there the charge 0 lies 0.20 eV higher.", "Counting from the valence-band top, the study from r²SCAN+rVV10's energies, in HSE06's gap of 2.1 eV, has (+1/−1) at 0.11 eV. That puts (+1/−1) 1.98 eV below HSE06's conduction-band bottom.", "At a charge of −1, it has 1 Zn at 1.94 Å and 2 Tm at 2.10 Å, where Te had 1 Zn at 2.63 Å and 2 Tm at 3.04 Å, and lies 1.0 Å off the site. At a charge of +1, it has 1 Zn at 2.08 Å, 1 Te at 2.17 Å and 2 Tm at 2.26 Å, where Te had 1 Zn at 2.63 Å and 2 Tm at 3.04 Å, and lies 2.0 Å off the site, and one Zn atom has moved 0.7 Å off its site.", "At a charge of +1 it has moved so far that it is really an interstitial beside a vacancy. Only the nearest neighbours are listed, so longer bonds may be left out.", "The remaining notes are on the crystal's structure and ground state.", "The ground state's band edges weren't searched for again with spin–orbit coupling, so its gap with that may be too wide."]}, "run_times": {"this_property": ["Our DFT code, r²SCAN DFPT permittivity and Born charges with their ground state (12 atoms, 48 k-points, 768-point k-mesh for the field's response in a reduced basis): 4.7 min on 16 vCPUs (AMD EPYC).", "Our DFT code, RPA@r²SCAN dielectric matrix at one q-point with its ground state (12 atoms, 3 k-points, 1,747 empty bands, 150 eV screening cutoff): 87 s on 16 vCPUs (AMD EPYC).", "Our DFT code, DD-RSH-CAM single point (12 atoms, 24 k-points): 72 s on 16 vCPUs (AMD EPYC).", "Our DFT code, DD-RSH-CAM's screened stand-in single point with band energies (12 atoms, 24 k-points, bands at 1 k-point): 2.9 min on 16 vCPUs (Intel Xeon).", "Our DFT code, r²SCAN single point, 2 runs (12 atoms): 7 s (24 k-points) and 13 s (120 k-points) on 4 vCPUs (AMD EPYC).", "Our DFT code, r²SCAN single point with band energies (12 atoms, 24 k-points, bands at 49 k-points): 9 s on 16 vCPUs (Intel Xeon).", "Our DFT code, r²SCAN single point with band energies, 2 runs (12 atoms): 7 s (24 k-points, bands at 8 k-points) and 18 s (81 k-points, bands at 4 k-points) on 4 vCPUs.", "Our DFT code, HSE06 single point with band energies (12 atoms, 24 k-points, bands at 1 k-point): 2.1 min on 16 vCPUs (Intel Xeon).", "Our DFT code, r²SCAN DFPT Γ-point phonons, permittivity and Born charges with their ground state (12 atoms, 48 k-points, 768-point k-mesh for the field's response in a reduced basis): 4.2 min on one H100 GPU.", "pydefect, finite-size charge corrections, 15 runs: 2 to 3 s each on 4 vCPUs, summing to 35 s.", "Its runs, timed or not, include those on the perfect crystal, and the semilocal search for the defect's structures."]}}